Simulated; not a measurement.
{"conductor": "Cu (fcc)", "boundary": "Σ7 (321)[-111] symmetric tilt boundary", "disorientation_deg": 38.2, "guest": "H", "series": ["The resistance that guests add to the Σ7 (321)[-111] symmetric tilt boundary of Cu (fcc)", "The resistance that H adds to conductors' grain boundaries"], "method": "Landauer transmission at zero bias between two semi-infinite perfect crystals, from plane-wave PAW DFT in our DFT code, in r²SCAN, PBEsol and LAK (the meta-GGA of Lebeda, Aschebrock and Kümmel), all on one structure. The junction's potential comes from a slab of 100 atoms, with about 15 Å or more of each crystal, k-points that span 38 Å or more, a Gaussian smearing of 0.1 eV and no search for lower electronic states. Each crystal's potential comes from a bulk run of its own. The plane waves fade out smoothly around 510 eV in r²SCAN, 480 eV in PBEsol and 570 eV in LAK. The conductance per area, G, is averaged over the electrons' energies at 300 K, with the atoms at rest, and is summed over 969 inequivalent k-points in r²SCAN, which the program refined. With G₁ and G₂ the perfect crystals' ballistic conductances, the specific resistance is 1/G − (1/G₁ + 1/G₂)/2, a formula that takes the arriving electrons' directions to be randomised. 1 fΩ m² is 10⁻¹⁵ Ω m². Those sizes and methods are of the cell with 4.18 guests per nm². The clean boundary has the same cutoffs, in its own repeat.", "structure_found_by": "The clean boundary is flat, ordered and at 0 K. 1,609 trials on interatomic potentials, ranked by the learned potential PET-MAD, proposed its forms. r²SCAN relaxed the best in a periodic bicrystal, whose boundaries are about 12 Å apart, and this is the lowest that ended soundly, or the simplest that ties with it. It was then set between two perfect crystals at r²SCAN's lattice, which were held at the offset of that bicrystal's grains, and r²SCAN relaxed the 18 Å between them again, in a slab with about 7 Å or more of each. At 1.05 guests per nm², a learned potential proposed the guest's sites, r²SCAN relaxed 15 of them, and the lowest sound one was taken. Each denser cell starts from that site in a smaller repeat, with no new search, so it needn't be the lowest form at its coverage, and whether it would form wasn't calculated. Every cell was relaxed as a bicrystal with guests at one of its two boundaries, whose grains could part and slide, and then between perfect crystals as the clean one was. The guests are an ordered array, and not a random one. The dilute guest had no moment over 0.1 μB, so no cell has spin.", "tests": "On 15 ordered grain boundaries in 11 conductors, 25 Å of each crystal in the slab changed the resistance by at most 0.5%. Relaxing a region about 10 Å thicker around each of those boundaries changed its resistance by at most 2%. As a second code, SIESTA with TBtrans repeated 200 of our smaller ordered boundaries in PBEsol, on the same structures and by the same formula. Of those, 95 had a guest, and 183 were drawn at random. It gave no result on 2 more. Our DFT code's whole resistance differed from SIESTA's by a median 1.3%, and by at most 20%. In seven null tests, in which the guest was the host's own atom in a shaken supercell, the resistance came within 1.5% of the clean boundary's, and our margin for a real change is twice that. Without the refined run, what the guests add in the main method moved by a median 0.2% of the clean boundary's resistance, and by at most 3%, in 51 cells of 19 cases. A null test at copper's coherent twin was then 3.6% off, so without that run the margin is 7% at a boundary that reflects under a tenth.", "lab_check": "We found no usable measurement of what a known amount of an impurity adds to a boundary's resistance. On elemental metals' clean boundaries this method missed its lab check, as in earlier studies, since real polycrystals resisted up to several times as much.", "the_dilute_site": {"about": "In r²SCAN, PBEsol and RPBE, on r²SCAN's structures, scaled to each method's lattice, at a fixed length and at 0 K. A negative energy favours the boundary over the guest's lowest site in the bulk. In 20 tests, twice the area moved such an energy by about 0.04 eV on average (3 to 6% of the mean size), and by 0.2 eV at most. The lab check above isn't of these energies.", "sort": "an added atom", "distance_from_the_boundary's_plane_A": 0.49, "segregation_energy_eV": {"r²SCAN": -0.16, "PBEsol": -0.15, "RPBE": -0.12}}, "by_coverage": [{"guests_per_nm2": 1.05, "guests'_spacing_along_their_rows_and_between_those_A": [9.1, 10.4], "doubts": ["Some of these results are doubtful; see the notes after them."], "results": {"r²SCAN": {"specific_resistance_fOhm_m2": 0.182, "conductance_per_fOhm_m2": 0.9473, "perfect_crystal's_ballistic_conductance_per_fOhm_m2": 1.14, "percent_of_channels_reflected": 17.2, "program's_estimate_of_the_k_sum's_error_in_the_conductance_percent": 0.5}, "PBEsol": {"specific_resistance_fOhm_m2": 0.177, "conductance_per_fOhm_m2": 0.9527, "perfect_crystal's_ballistic_conductance_per_fOhm_m2": 1.15, "percent_of_channels_reflected": 16.8, "program's_estimate_of_the_k_sum's_error_in_the_conductance_percent": 0.5}, "LAK": {"specific_resistance_fOhm_m2": 0.19, "conductance_per_fOhm_m2": 0.9382, "perfect_crystal's_ballistic_conductance_per_fOhm_m2": 1.14, "percent_of_channels_reflected": 17.9, "program's_estimate_of_the_k_sum's_error_in_the_conductance_percent": 0.5}}, "clean_boundary's_specific_resistance_fOhm_m2": {"r²SCAN": 0.157, "PBEsol": 0.155, "LAK": 0.162}, "added_resistance_fOhm_m2": {"r²SCAN": 0.025, "PBEsol": 0.022, "LAK": 0.028}, "added_as_percent_of_the_clean": {"r²SCAN": 16, "PBEsol": 14, "LAK": 17}, "agreement": "All 3 methods with a value have it raise the resistance, by 14% to 17%.", "in_r²SCAN": {"guest's_neighbours_within_1.25_times_its_shortest_bonds_A": {"Cu": [1.68, 1.78, 1.82, 1.89, 2.03]}, "widening_over_the_clean_boundary_A": 0.01, "grains'_slide_from_the_start_A": 0.02, "largest_change_in_a_distance_under_3.5_A_from_the_start_A": 0.05, "guest's_Bader_charge_e": -0.28}, "notes_on_the_results": {"doubts": ["In r²SCAN and PBEsol and LAK this cell or the clean one lacks the second, refined self-consistent run, so their difference is less sure."]}}, {"guests_per_nm2": 4.18, "guests'_spacing_along_their_rows_and_between_those_A": [4.4, 5.5], "doubts": ["Some of these results are doubtful; see the notes after them."], "results": {"r²SCAN": {"specific_resistance_fOhm_m2": 0.262, "conductance_per_fOhm_m2": 0.8813, "perfect_crystal's_ballistic_conductance_per_fOhm_m2": 1.15, "percent_of_channels_reflected": 23.1, "program's_estimate_of_the_k_sum's_error_in_the_conductance_percent": 0.6}, "PBEsol": {"specific_resistance_fOhm_m2": 0.246, "conductance_per_fOhm_m2": 0.8945, "perfect_crystal's_ballistic_conductance_per_fOhm_m2": 1.15, "percent_of_channels_reflected": 22.0, "program's_estimate_of_the_k_sum's_error_in_the_conductance_percent": 0.6}, "LAK": {"specific_resistance_fOhm_m2": 0.278, "conductance_per_fOhm_m2": 0.8681, "perfect_crystal's_ballistic_conductance_per_fOhm_m2": 1.14, "percent_of_channels_reflected": 24.1, "program's_estimate_of_the_k_sum's_error_in_the_conductance_percent": 0.6}}, "clean_boundary's_specific_resistance_fOhm_m2": {"r²SCAN": 0.157, "PBEsol": 0.155, "LAK": 0.162}, "added_resistance_fOhm_m2": {"r²SCAN": 0.105, "PBEsol": 0.091, "LAK": 0.116}, "added_as_percent_of_the_clean": {"r²SCAN": 67, "PBEsol": 59, "LAK": 71}, "agreement": "All 3 methods with a value have it raise the resistance, by 59% to 71%.", "in_r²SCAN": {"guest's_neighbours_within_1.25_times_its_shortest_bonds_A": {"Cu": [1.69, 1.76, 1.8, 1.86, 2.15]}, "widening_over_the_clean_boundary_A": 0.06, "grains'_slide_from_the_start_A": 0.11, "largest_change_in_a_distance_under_3.5_A_from_the_start_A": 0.17, "guest's_Bader_charge_e": -0.28}, "notes_on_the_results": {"doubts": ["In r²SCAN and PBEsol and LAK this cell or the clean one lacks the second, refined self-consistent run, so their difference is less sure."]}}], "the_boundary": {"about": "In r²SCAN, for the clean boundary in the periodic bicrystal. A bond joins atoms within 3.05 Å. An atom is disturbed if its neighbours lie, as a root mean square, over a tenth of the shortest bond from their places in either grain.", "lattice_constants_A": [3.576, 3.576, 3.576], "energy_J_m2": 0.951, "excess_volume_A3_per_A2": 0.25, "repeat's_area_A2": 23.9, "the_boundary's_plane_is": "no mirror or glide plane", "disturbed_atoms_per_nm2": 41.8, "net_bonds_missing_per_nm2": 16.7, "shortest_distances_A": {"bicrystal": {"Cu–Cu": 2.31}, "bulk": {"Cu–Cu": 2.53}}}, "structure_at_4.18_guests_per_nm2": {"guest's_place_among_the_atoms_between_counted_from_0": 18, "repeat_in_the_plane_A": [[4.1288, 3.8621, 0.0], [-2.0644, 3.8621, 0.0]], "lower_crystal": {"fills_the_heights_below_A": 3.215, "vectors_A": [[-2.0644, 3.8621, 0.0], [-4.1288, -3.8621, 0.0], [0.0, -2.4828, 0.4778]], "atoms_A": [["Cu", -0.831, 3.987, 6.321]]}, "atoms_between_A": [["Cu", 1.233, 3.438, 3.451], ["Cu", -0.832, 4.813, 3.934], ["Cu", -0.836, 2.332, 4.412], ["Cu", 3.294, 3.718, 4.887], ["Cu", 1.23, 5.096, 5.374], ["Cu", 1.228, 2.611, 5.834], ["Cu", -0.835, 3.985, 6.322], ["Cu", 3.292, 5.371, 6.818], ["Cu", 1.231, 6.762, 7.277], ["Cu", 1.232, 4.263, 7.757], ["Cu", 1.228, 1.773, 8.211], ["Cu", -0.833, 3.151, 8.727], ["Cu", 3.268, 4.554, 9.251], ["Cu", 1.254, 5.958, 9.639], ["Cu", 1.217, 3.404, 10.119], ["Cu", -0.858, 4.805, 10.551], ["Cu", -0.795, 2.4, 11.349], ["Cu", 3.235, 3.642, 11.71], ["H", 0.806, 2.155, 11.821], ["Cu", 1.275, 5.066, 11.85], ["Cu", -1.105, 4.672, 12.941], ["Cu", 0.852, 3.251, 13.328], ["Cu", 0.857, 5.918, 13.957], ["Cu", 2.901, 4.519, 14.15], ["Cu", -1.219, 3.089, 14.784], ["Cu", 0.821, 1.689, 15.291], ["Cu", 0.853, 4.179, 15.706], ["Cu", 2.907, 2.844, 16.244], ["Cu", 2.896, 5.299, 16.668], ["Cu", -1.218, 3.914, 17.186], ["Cu", 0.84, 2.54, 17.655], ["Cu", 0.844, 5.022, 18.112], ["Cu", 2.907, 3.651, 18.617], ["Cu", 2.907, 6.121, 19.087], ["Cu", 0.846, 0.884, 19.565], ["Cu", 0.845, 3.367, 20.042], ["Cu", 0.846, 5.845, 20.513], ["Cu", 2.913, 4.466, 21.005]], "upper_crystal": {"fills_the_heights_above_A": 21.238, "vectors_A": [[2.0644, -3.8621, 0.0], [4.1288, 3.8621, 0.0], [0.0, 2.4828, 0.4778]], "atoms_A": [["Cu", 2.913, 3.637, 18.61]]}}, "run_times": ["r²SCAN relaxation between two leads, in our DFT code (67 atoms): 10 s on one H200.", "r²SCAN relaxation of a bicrystal and its third vector, in our DFT code, 2 runs (200 to 201 atoms): 204 to 644 s each on 32 vCPUs (AMD EPYC, Intel Xeon).", "r²SCAN relaxation between two leads, in our DFT code (269 atoms): 1,173 s on 32 vCPUs (AMD EPYC 9755).", "r²SCAN transmission in our DFT code, 3 runs (99 to 397 atoms): 80 to 745 s each on one H100.", "PBEsol transmission in our DFT code, 3 runs (99 to 397 atoms): 74 to 669 s each on one H100.", "LAK transmission in our DFT code, 3 runs (99 to 397 atoms): 86 to 849 s each on one H100.", "r²SCAN relaxation of a bicrystal and its third vector, in our DFT code, 2 runs (50 to 51 atoms): 91 to 117 s each on 16 vCPUs (Intel Xeon, Intel Xeon 6975P-C).", "r²SCAN relaxation between two leads, in our DFT code (68 atoms): 12 s on one H100."]}